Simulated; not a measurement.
{"reaction": "PH2Me → PH2 + Me", "what": "Loss of Me from methylphosphine as a radical, in the gas", "ligands": {"Me": "methyl"}, "about": "Each species is calculated as one uncharged molecule in vacuum, in its lowest form found, whatever its form in a real solid, liquid or vapour. Molecules are chosen to fill series, and some have never been made.", "series": ["Loss of Me from MH2Me as a radical, in the gas", "Loss of X from PH2X as a radical, in the gas", "Loss of Me from PMeZ2 as a radical, in the gas"], "method": {"program": "The DFT code, in Gaussian basis sets, with all electrons and scalar relativity (X2C).", "structures": "Shapes, conformers and spins were searched with the learned potential OrbMol-v2. The lowest few of each spin were then relaxed in PBE0-D3(BJ), which also gave the harmonic vibrations. That used x2c-TZVPPall on C and H, and the energies' basis on other atoms.", "energies": "Single points on those structures, each with a search for lower electronic states, in x2c-TZVPPall (quadruple zeta from K on) with added diffuse functions, and with no counterpoise correction. Open shells are unrestricted, and so is a singlet where that lowers it. Each species has the spin that is lowest in ωB97M-V, which is the main method. ωB97M(2) is a double hybrid.", "CCSD(T)": "On restricted Hartree–Fock orbitals, in x2c-TZVPPall, plus MP2's change on going to x2c-QZVPPall with added diffuse functions. Hf to Hg instead have cc-pwCVTZ-PP and cc-pwCVQZ-PP, with core potentials. The valence is correlated, with any shells just under it, and the rest is frozen. It isn't extrapolated to a complete basis.", "thermal_terms": "An ideal gas at 1 bar, of rigid rotors with PBE0-D3(BJ)'s unscaled harmonic vibrations. The entropy of modes under about 100 cm⁻¹ is damped by Grimme's formula. Only one conformer counts, so entropies and free energies of floppy molecules are rough. All the methods share these terms, and the spin–orbit shift.", "charges_and_bond_orders": "Intrinsic charges and spin populations come from the DFT code's own form of intrinsic atomic orbitals, and bond orders are Wiberg–Mayer indices in similar orbitals.", "spin_orbit_coupling": "Only degenerate radicals' first-order lowering is counted, from their PBE0 orbitals, or for a free atom from the DFT code's built-in PBE atom."}, "check_against_measurements": "On 36 measured main-group bond enthalpies (nearly all to H, halogens or alkyls, and none of them to Ga or In), ωB97M-V is off by a mean of 10 kJ/mol (3.1%), and passes the marks that were set beforehand. Its changes between like molecules are 18% off, and 40 of the 40 clear ones have the right sign. The other methods' mean errors are PBE0-D3(BJ) 4.7% on 39, r²SCAN-D4 5.4% on 39, ωB97M(2) 3.3%, CCSD(T) 3.3% on 38. Cases that the two ωB97M functionals were probably fitted to don't count for those.", "check_of_the_search": "Of 139 random reactions that were searched again, with 2.5 times the effort and other random starts, 0 of 263 species and 2 of 32 saddles came out over 4 kJ/mol lower. The largest fall in a barrier was 41 kJ/mol (13%). The reaction enthalpies moved by a mean of 0.1 kJ/mol (0.04%). That leaves out 1 whose repeat hadn't ended.", "products_less_reactants": {"enthalpy_at_298_K_kJ_per_mol": {"ωB97M-V": 304.6, "PBE0-D3(BJ)": 295.0, "r²SCAN-D4": 274.9, "ωB97M(2)": 305.2, "CCSD(T)": 294.0}, "agreement": "The 5 values agree on its sign. They span 30 kJ/mol, or 10% of ωB97M-V's.", "its_parts_kJ_per_mol": {"ωB97M-V electronic energy": 326.0, "spin–orbit shift": 0.0, "PBE0-D3(BJ) zero-point energy": -29.4, "heating to 298 K": 8.0}, "PBE0-D3(BJ)_entropy_at_298_K_J_per_mol_K": 149, "ωB97M-V_Gibbs_energy_at_1_bar_kJ_per_mol": {"298 K": 260, "500 K": 229, "700 K": 198}, "D3(BJ)_dispersion's_part_of_PBE0's_value_kJ_per_mol": 4.7}, "the_broken_bond_in_PBE0-D3(BJ)": {"ligand": "Me", "distances_Å": {"P–C": 1.85}, "bond_order": 1.01, "relaxed_force_constant_N_per_m": 281, "ligand's_intrinsic_charge_e": -0.15, "ligand's_Bader_charge_e": -0.46, "electronic_energy_to_part_the_unrelaxed_fragments_kJ_per_mol": 349, "their_relaxation_afterwards_kJ_per_mol": {"the rest": 0, "the ligand": -33}}, "ceilings_on_the_rate": {"method": "A rough ceiling, as no path was searched: the equilibrium constant, times the rate at which the two products would rejoin if every collision of hard spheres 5 Å across did so, and at most kT/h. A barrier to rejoining, a change of spin or the need to line up makes the real rate lower, perhaps by powers of ten. It's the forward rate alone, in the high-pressure limit, so a small molecule at a reactor's pressure can be far slower, and a surface far faster. The rates aren't checked against measurements, and an error of 10 kJ/mol changes one 8-fold at 300 °C. The methods share their entropies, whose error can be tenfold too, and isn't in the spread.", "200 °C": {"log10_of_the_rate_per_s": {"ωB97M-V": -15.7, "PBE0-D3(BJ)": -14.6, "r²SCAN-D4": -12.4, "ωB97M(2)": -15.7, "CCSD(T)": -14.5}, "spread_across_methods_in_powers_of_ten": 3.3, "in_ωB97M-V": {"set_by": "the products' parting", "ΔH_kJ_per_mol": 306, "log10_of_the_prefactor_of_exp(−ΔH/RT)_per_s": 18.1}}, "300 °C": {"log10_of_the_rate_per_s": {"ωB97M-V": -9.8, "PBE0-D3(BJ)": -8.9, "r²SCAN-D4": -7.1, "ωB97M(2)": -9.9, "CCSD(T)": -8.8}, "spread_across_methods_in_powers_of_ten": 2.8, "in_ωB97M-V": {"set_by": "the products' parting", "ΔH_kJ_per_mol": 307, "log10_of_the_prefactor_of_exp(−ΔH/RT)_per_s": 18.1}}, "400 °C": {"log10_of_the_rate_per_s": {"ωB97M-V": -5.7, "PBE0-D3(BJ)": -5.0, "r²SCAN-D4": -3.4, "ωB97M(2)": -5.7, "CCSD(T)": -4.9}, "spread_across_methods_in_powers_of_ten": 2.4, "in_ωB97M-V": {"set_by": "the products' parting", "ΔH_kJ_per_mol": 306, "log10_of_the_prefactor_of_exp(−ΔH/RT)_per_s": 18.1}}}, "species": [{"species": "PH2Me", "name": "methylphosphine", "formula": "CH5P", "spin": "singlet", "starts_relaxed": {"by the learned potential": 24, "by DFT, until clearly higher": 3}, "in_PBE0-D3(BJ)": {"bonds_to_the_centre": [{"ligand": "H", "count": 2, "distances_Å": {"P–H": 1.42}, "bond_order": 0.98, "relaxed_force_constant_N_per_m": 329, "ligand's_intrinsic_charge_e": -0.01}, {"ligand": "Me", "count": 1, "distances_Å": {"P–C": 1.85}, "bond_order": 1.01, "relaxed_force_constant_N_per_m": 281, "ligand's_intrinsic_charge_e": -0.15}], "angles_degrees": {"C–P–H": [98], "H–P–H": [93]}, "centre's_charge_e": {"intrinsic": 0.17, "Bader": 1.5}, "dipole_moment_D": 1.22, "highest_filled_level_eV": -7.18, "orbital_gap_eV": 6.88, "zero_point_energy_kJ_per_mol": 142.9, "entropy_at_298_K_J_per_mol_K": 258, "strongest_harmonic_infrared_bands_[cm⁻¹,km/mol]": [[988, 36], [1034, 18], [1107, 15], [1467, 12], [2396, 126]], "atoms_Å": "P 0.000 0.000 0.000; H -0.877 -1.117 -0.025; H -0.855 0.783 -0.820; C -0.521 0.691 1.635; H -0.108 0.063 2.426; H -1.600 0.755 1.759; H -0.090 1.686 1.746"}}, {"species": "PH2", "name": "phosphorus dihydride", "formula": "H2P", "spin": "doublet", "⟨S²⟩_in_ωB97M-V": 0.753, "starts_relaxed": {"by the learned potential": 8, "by DFT, until clearly higher": 3}, "in_PBE0-D3(BJ)": {"bonds_to_the_centre": [{"ligand": "H", "count": 2, "distances_Å": {"P–H": 1.423}, "bond_order": 1.0, "relaxed_force_constant_N_per_m": 329, "ligand's_intrinsic_charge_e": 0.01}], "angles_degrees": {"H–P–H": [91]}, "centre's_charge_e": {"intrinsic": -0.02, "Bader": 1.03}, "centre's_intrinsic_spin_population": 1.05, "dipole_moment_D": 0.58, "highest_filled_level_eV": -7.24, "orbital_gap_eV": 4.13, "zero_point_energy_kJ_per_mol": 35.3, "entropy_at_298_K_J_per_mol_K": 213, "strongest_harmonic_infrared_bands_[cm⁻¹,km/mol]": [[1116, 17], [2388, 48], [2398, 57]], "atoms_Å": "P 0.000 0.000 0.000; H -0.328 -0.285 1.355; H 1.155 -0.830 0.067"}}, {"species": "Me", "name": "methyl radical", "formula": "CH3", "smiles": "[CH3]", "spin": "doublet", "⟨S²⟩_in_ωB97M-V": 0.753}], "run_times": ["search over shapes, conformers and spins, with the learned potential OrbMol-v2, 3 runs (3 to 7 atoms): 6 to 18 s each on 4 vCPUs (AMD EPYC).", "PBE0-D3(BJ) relaxations and vibrations, in the DFT code, 3 runs (3 to 7 atoms): 12 to 35 s each on 4 vCPUs (AMD EPYC, Intel Xeon).", "single points in four functionals, with PBE0's charges and bond orders, in the DFT code, 3 runs (3 to 7 atoms): 11 to 28 s each on 4 vCPUs (AMD EPYC).", "CCSD(T) in a triple-zeta basis, and MP2 in a quadruple-zeta one, in the DFT code, 3 runs (3 to 7 atoms): 4 to 12 s each on 4 vCPUs (AMD EPYC).", "PBE0-D3(BJ) single points of the two unrelaxed fragments, in the DFT code (3 atoms): 8 s on 4 vCPUs (AMD EPYC)."]}